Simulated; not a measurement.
{"formula": "Dy3CoAlS7", "space_group": "P6_3", "property": "surface energy and band edges", "of": {"face": "(1 0 -1 1)", "terminations": ["S (out of 3 S), with S at 0.14 Å and Co at 0.64 Å beneath it as cut", "AlS, with 2 S (out of 3 S) at 0.31 Å and Dy at 0.65 Å beneath it as cut"]}, "method": {"name": "r²SCAN on a slab", "program": "our DFT code"}, "notes": ["The cut isn't flat, but goes round some atoms.", "The cut breaks 8.1 Dy–S (2.76 to 3.01 Å), 3.0 Co–S (2.43 to 2.55 Å) and 2.0 Al–S (2.23 Å) bonds per nm², for the two new faces together.", "The slab's two sides differ, so its energy and stress are their means, and any pair of numbers is in the order of the terminations.", "The slab is bare and stoichiometric. A learned potential (PET-OMat) chose its cut.", "The remaining notes are on the crystal's structure and ground state.", "Dy is calculated as trivalent, with its 4f electrons held in the core, so their moment and levels are left out. Its PAW file is pslibrary's, regenerated with an added f projector that was set by agreement with VASP.", "r²SCAN can choose the wrong magnetic order, or give one to a crystal that really has none."], "caution": "Some of these results are doubtful; see the notes after them.", "values": {"mean_surface_energy_J_per_m2": null, "ionisation_energy_eV": null, "electron_affinity_eV": null}, "structure": {"cell": {"a": 9.568, "c": 6.14}, "sites": [["Dy", "6c", 0.1558, 0.3776, 0], ["Co", "2a", 0, 0, 0.3279], ["Al", "2b", "1/3", "2/3", 0.4256], ["S", "2b", "1/3", "2/3", 0.7885], ["S", "6c", 0.0902, 0.5683, 0.2709], ["S", "6c", 0.1026, 0.2358, 0.5924]], "relaxed_in": "r²SCAN", "starting_structure": "a calculated one from the Materials Project", "slab": {"atoms": 240, "thickness_A": 24.7, "surface_cell": {"a": 11.36, "b": 17.68, "gamma": 79.2}}}, "ground_state": {"method": "r²SCAN", "program": "our DFT code", "energy_above_hull_meV_per_atom": 27, "magnetic_order_without_4f_moments": "antiferromagnetic", "kind_of_order_is_decided_in_this_method": false}, "notes_on_the_results": {"notes": ["As cut, the slab has an electric field inside, from a polar cut or from charge that passes between its sides, and it wasn't relaxed. Another termination of this face needn't have one. Such a field tilts a slab's levels, and makes its energy depend on its thickness. So its figures are unreliable, and none is given as a value.", "The remaining notes are on the crystal's structure and ground state.", "In its magnetic order, a distortion shifts atoms by up to 0.02 Å, which is averaged out in the structure that is given.", "Without a U, the gap in r²SCAN of a compound with moments on an open d shell can be several times too narrow."], "on_the_method": {"known_error": "None applies, since it gives no value."}}, "run_times": {"this_property": ["The learned potential PET-OMat, first guess at the structure, which DFT may not use (48 atoms): 8 s on 4 vCPUs (AMD EPYC).", "The learned potential PET-OMat, screening and relaxations of candidate slabs, 5 runs: from 8 s (at most 96 atoms) to 7.1 min (at most 96 atoms, 7 faces) on 16 vCPUs (AMD EPYC), summing to 19 min.", "Our DFT code, r²SCAN relaxation in a fixed cell, 6 runs (spin-polarised, cell with vacuum): from 2.0 min (48 atoms, 12 k-points, 6 steps) to 16 min (144 atoms, 4 k-points, 11 steps) on 16 vCPUs (AMD EPYC), summing to 50 min.", "Our DFT code, r²SCAN relaxation in a fixed cell (240 atoms, 4 k-points, spin-polarised, cell with vacuum, 8 steps): 22 min on 32 vCPUs (AMD EPYC).", "Our DFT code, r²SCAN single point, 14 runs (spin-polarised): from 34 s (48 atoms, 6 k-points, cell with vacuum) to 13 min (96 atoms, 15 k-points, cell with vacuum) on 16 vCPUs (AMD EPYC), summing to 66 min.", "Our DFT code, r²SCAN single point, 7 runs (spin-polarised): from 11 min (48 atoms, 280 k-points) to 2.7 h (240 atoms, 20 k-points, cell with vacuum) on 32 vCPUs, summing to 5.9 h.", "Our DFT code, r²SCAN single point with band energies, 4 runs (spin-polarised): from 28 s (48 atoms, 8 k-points, bands at 1 k-point) to 15 min (96 atoms, 15 k-points, bands at 17 k-points, cell with vacuum) on 16 vCPUs (AMD EPYC), summing to 23 min.", "Our DFT code, r²SCAN single point with band energies (240 atoms, 6 k-points, bands at 14 k-points, spin-polarised, cell with vacuum): 46 min on 32 vCPUs (Intel Xeon).", "Our DFT code, HSE06 single point with band energies (48 atoms, 8 k-points, bands at 3 k-points, spin-polarised): 73 min on 32 vCPUs (AMD EPYC).", "Our DFT code, HSE06 single point, unfinished (48 atoms, 6 k-points, spin-polarised, cell with vacuum): 7.1 h on 16 vCPUs (AMD EPYC).", "Our DFT code, HSE06 single point (48 atoms, 6 k-points, spin-polarised, cell with vacuum): 6.5 h on 16 vCPUs (Intel Xeon).", "Together these used 524 vCPU-hours.", "These runs were for 6 cuts of its faces together."]}}